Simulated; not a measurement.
{"formula": "MgMoTeO6", "space_group": "P2_12_12", "property": "relaxed structure and formation energy", "method": {"name": "r²SCAN+rVV10", "program": "dft", "known_error": "On layered crystals in our tests, it missed measured formation enthalpies by 0.08 eV per atom and volumes by 1.9% on average. Its competing phases and elements may have used any of our builds. Put on one zero, their energies agreed within 0.13 meV per atom in nine of ten, but about one magnetic run in fifty ended in another state."}, "notes": ["A learned potential took the relaxation's first steps, and DFT finished it. No distortion of lower symmetry was looked for, except any that an order of spins or orbitals brings, so the crystal may be unstable against one.", "The values with spin–orbit coupling rest on a further run, with no atom moved. All the others leave it out.", "The hull is built from a list of measured and predicted phases of these elements, in the same method. Most of those were relaxed by a learned potential and then loosely by DFT, which in a few left the potential's cell as it was.", "In our tests the cohesive energies of 22 transition metals missed by 0.4 eV per atom on average, and a compound carries its elements' errors in proportion.", "A label such as O1 counts that element's sites, in the structure's order.", "The formation energy is relative to hcp Mg, bcc Mo, trigonal Te and O₂ molecules.", "Our list of phases has no other structure of this formula, so none was compared.", "In a wide-gap oxide of Ti, V, Nb, Ta, Mo or W, the gap in r²SCAN+rVV10 is typically 0 to 15% below the measured edge of absorption, by our tests."], "structure": {"cell": {"a": 5.02, "b": 5.255, "c": 8.816}, "sites": [["Mg", "2a", 0, 0, 0.0317], ["Mo", "2b", 0, 0.5, 0.6889], ["Te", "2b", 0, 0.5, 0.2465], ["O", "4c", 0.1492, 0.2831, 0.5721], ["O", "4c", 0.2233, 0.671, 0.1065], ["O", "4c", 0.2346, 0.1733, 0.2068]], "relaxed_in": "r²SCAN+rVV10", "before_relaxation": {"source": "a measured one from the Crystallography Open Database", "space_group": "P2_12_12", "cell": {"a": 5.038, "b": 5.269, "c": 8.898}, "sites": [["Mg", "2a", 0, 0, 0.0309], ["Mo", "2b", 0, 0.5, 0.6913], ["Te", "2b", 0, 0.5, 0.2433], ["O", "4c", 0.1461, 0.2854, 0.575], ["O", "4c", 0.2219, 0.6697, 0.1058], ["O", "4c", 0.2351, 0.1741, 0.2052]]}}, "values": {"formation_energy_eV_per_atom": -2.049, "energy_above_hull_meV_per_atom": 11, "cohesive_energy_eV_per_atom": 5.1, "band_gap_eV": 3.32, "gap_is_direct": false, "least_direct_gap_eV": 3.4, "density_g_per_cm3": 4.91, "volume_Å3_per_atom": 12.92, "magnetic_order": "none", "formation_energy_with_spin_orbit_eV_per_atom": -2.042, "band_gap_with_spin_orbit_eV": 3.29, "least_direct_gap_with_spin_orbit_eV": 3.37, "dimensions_of_bonding": 2, "is_polar": false, "nearest_neighbours_Å": {"Mo–O": 1.71, "Te–O": 1.89, "Mg–O": 2.05}, "neighbours": {"Mg": "6 O (2 at 2.05, 2 at 2.14 and 2 at 2.16 Å) [MgO₆ octahedron, angles 74 to 107°]", "Mo": "4 O (2 at 1.71 and 2 at 1.86 Å) [MoO₄ tetrahedron, angles 106 to 121°]", "Te": "4 O (2 at 1.89 and 2 at 2.11 Å)", "O1": "1 Mo at 1.71 Å", "O2": "1 Te at 1.89 Å and 2 Mg at 2.05 and 2.16 Å", "O3": "1 Mo at 1.86 Å, 1 Te at 2.11 Å and 1 Mg at 2.14 Å"}, "shortest_distances_of_other_pairs_Å": {"Mg–Mo": 3.52, "Mg–Mg": 3.68}, "lowest_mixture_of_other_formulas": [{"formula": "MgMoO4", "space_group": "P2/c", "share_of_atoms": 0.667, "formation_energy_eV_per_atom": -2.53, "structure_is_by_analogy": true}, {"formula": "TeO2", "space_group": "P4_32_12", "share_of_atoms": 0.333, "formation_energy_eV_per_atom": -1.121, "structure_is_from": "the Materials Project"}], "energy_above_that_mixture_meV_per_atom": 11}, "measured": ["Measured at an unlisted temperature: a = 5.038 Å, b = 5.269 Å and c = 8.898 Å (Zhang et al., Journal of Materials Chemistry, 2012; COD 7207940). The relaxed volume is 1.5% smaller. In the measured cell, the relaxed fractional coordinates put every atom within 0.04 Å of its measured place.", "Measured: volume 13.12 Å³/atom (296 K, diffraction)."], "notes_on_the_results": {"notes": ["Through its 6 O, Mg shares edges with 2 Te, and corners with 4 Mg (Mg–O–Mg 121°), 2 Mo and 2 Te. Through its 4 O, Mo shares corners with 2 Mg and 2 Te. Through its 4 O, Te shares edges with 2 Mg, and corners with 2 Mg and 2 Mo.", "The strongest bonds, judged by their lengths, form layers, and the shortest contact between those is O–O at 2.83 Å.", "The MgMoO₄ in the mixture lies 18 meV per atom below a measured form, which is in space group C2/m (COD 2300504).", "The relaxed crystal is itself among the listed phases, one from the Materials Project, and the Materials Project or the COD lists a sample in its space group.", "No moments survive from a start with parallel spins.", "The band gap is indirect, from a point near k = (0.36, 0.38, 0.5) to a point near k = (0.47, 0.02, 0.5). The least direct gap lies at a point near k = (0.44, 0, 0.5). Here k is in the reciprocal axes of the conventional cell."]}, "run_times": {"relaxation_and_ground_state": ["r²SCAN+rVV10 single point, 2 runs (18 atoms): 12 s (36 k-points) and 26 s (48 k-points, spin-polarised) on 4 vCPUs (AMD EPYC).", "r²SCAN+rVV10 relaxation, 2 runs (18 atoms): 14 s (48 k-points, 8 steps) and 14 s (150 k-points, 2 steps) on 16 vCPUs (AMD EPYC).", "r²SCAN+rVV10 single point with band energies, 3 runs (18 atoms, 48 k-points): from 6 s (bands at 27 k-points) to 9 s (bands at 35 k-points) on 16 vCPUs (AMD EPYC), summing to 24 s.", "r²SCAN+rVV10+SOC single point with band energies (18 atoms, 36 k-points, bands at 15 k-points): 17 s on 16 vCPUs (AMD EPYC).", "Together these used 21 vCPU-minutes."]}}